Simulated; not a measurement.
{"title": "Later ligand exchange, on hydroxylated α-Al₂O₃(0001), with 15.3 bridging OH per nm²: first AlEt₃ monomer binds at O–H and loses Et as C₂H₆; and in this step the grafted group loses Et as C₂H₆ to another O–H", "sort": "later ligand exchange", "process": "Steps of this sort occur in a precursor's half-cycle of atomic layer deposition. These molecules and this surface are one of many combinations that were calculated for comparison, and need not be a working process.", "equation": "O–H* + O–AlEt₂* → (O)₂AlEt* + C₂H₆", "notation": "A star marks what is bound to the surface. The atoms before a grafted atom count the surface's hydrogens that its ligands have taken, and it may be bonded to more. Et is ethyl.", "surface": "hydroxylated α-Al₂O₃(0001), with 15.3 bridging OH per nm², carrying the product of O–H* + AlEt₃ → O–AlEt₂* + C₂H₆. Its Al atom is bonded to one O and one OH of the face's own", "molecules": ["AlEt₃, triethylaluminium", "C₂H₆, ethane"], "series": [{"series": "on several surfaces: first AlEt₃ monomer binds at X–H and loses Et as C₂H₆; and in this step the grafted group loses Et as C₂H₆ to another X–H", "what_changes": "the surface", "here": "hydroxylated α-Al₂O₃(0001), with 15.3 bridging OH per nm²"}, {"series": "on hydroxylated α-Al₂O₃(0001), with 15.3 bridging OH per nm²: first MEt₃ binds at O–H and loses Et as C₂H₆; and in this step the grafted group loses Et as C₂H₆ to another O–H", "what_changes": "the central atom M", "here": "Al"}, {"series": "on hydroxylated α-Al₂O₃(0001), with 15.3 bridging OH per nm²: first AlL₃ binds at O–H and loses L as HL; and in this step the grafted group loses L as HL to another O–H", "what_changes": "the ligand L", "here": "Et"}, {"series": "on hydroxylated α-Al₂O₃(0001), with 15.3 bridging OH per nm²: AlEt₃ monomer loses one Et after another, the first as it arrives from the gas", "what_changes": "the number of ligands already lost", "here": 1}], "method": {"slab": "The slab was cut from the bulk crystal, with 4 Al–O₃–Al layers, of which the lowest is held. Each outer Al was replaced by three H. Its back is bare and relaxed. The cell has r²SCAN+rVV10's own lattice constants. For this record DFT relaxed all but the 35 held atoms of the slab's 168 (Al₅₀C₄H₃₀O₈₄), in a periodic cell of 12.58 by 12.58 Å at 120° (1.37 nm²) that is 25 Å high.", "dft": "Plane-wave PAW DFT in our DFT code, with a cutoff of 540 eV (around which the plane waves fade out), the Γ point alone, Gaussian smearing of 0.01 eV and a dipole correction. Each gas is one molecule in a box, at the same cutoff. Structures were converged on r²SCAN+rVV10's own forces, to 0.03 eV/Å unless a doubt says otherwise, by our optimiser, in which a learned potential only chooses the next point. Each energy is then a single point with a search for lower electronic states, magnetic ones included. The values in HSE06-D3(BJ), rev-vdW-DF2, RPBE and ωB97M-V are such single points on r²SCAN+rVV10's structures, and not those methods' own minima or saddles. RPBE has no dispersion term, so can put a state that dispersion binds, as it does a large adsorbed molecule, far too high.", "search": "Paths were searched with the potential PET-MAD (PET-MAD-S 1.6, learned from r²SCAN without spin), with D3(BJ) added. From 18 choices of reacting atoms it relaxed 224 poses with the bonds half made, tried to climb from 32 of them to saddles, and drove the bonds from 20 other starts, and found 43 paths, repeats included. The choices were of these sorts: at an OH bonded to three Al, with that group's own hydrogen; at an OH bonded to two Al, with that group's own hydrogen; at an OH bonded to three Al, with the proton of a neighbour, an OH bonded to two Al; at an OH bonded to two Al, with the proton of a neighbour, an OH bonded to two Al. A second learned potential made 192 further searches for saddles. 8 of the lowest paths were then tried in DFT. The record gives one that runs downhill from the gas if there is one, and otherwise the lowest, preferring those without side reactions. Each saddle has a negative curvature in DFT, and was followed down on both sides. A lower path, or another reaction altogether, may exist.", "zero_point_terms": "They are harmonic, from the vibrations of 18 atoms at and around the reacting bonds, with all the others held. Each is for r²SCAN+rVV10's own states, and needn't suit a method whose value is between others.", "warnings": "The optimiser's points go through the program's interface for dynamics, which can warn of a trajectory's energy whenever the search jumps to an unrelated structure. A real change of electronic state at a given structure shows against its single point, and is then listed as a doubt."}, "known_errors": ["This sort of step missed our check against measurements. Against 4 measured apparent activation energies, of silanes with silica's OH and of water with Al–CH₃, with zero-point terms added, r²SCAN+rVV10 was off by 0.27 eV on average (31% of their mean size), and too low in 2. On the same structures the error was 0.26 eV (30%) in HSE06-D3(BJ), 0.28 eV (33%) in rev-vdW-DF2, 0.48 eV (56%) in RPBE. Of 5 differences over 0.3 eV between those cases, r²SCAN+rVV10 had the right sign in 3, and was off by 0.45 eV (55%) on average. One reference was measured in supercritical CO₂, and one is our slope through two measured rates. No barrier of a metal precursor, or on a nitride, was checked. As a rough test of energies, one molecule's ligand exchanges in r²SCAN+rVV10 released this share of a whole cycle's measured heat, which includes the film's condensation: 72% for Al₂O₃.", "In 97 random steps of this kind, searched with one potential, a second search with twice the tries found a path more than 0.1 eV lower, or one with no barrier, in 16, where barriers averaged 0.9 eV. Three slower ones hadn't ended, and neither search can find a mechanism that wasn't among its routes.", "On our structures, mostly of non-metals, VASP's single points repeated 133 of r²SCAN+rVV10's barriers to 0.008 eV on average (1% of their mean size), and 159 reaction energies to 0.012 eV (1%). A finer k-mesh moved such values by under 0.01 eV on average (under 1%), and by 0.17 eV at most.", "Energies are electronic ones, extrapolated to no smearing, with no zero-point, thermal or entropy terms and no spin–orbit coupling. They hold for this slab and coverage, and the slab's size wasn't varied for this case."], "reacting_bonds": {"site_and_mechanism": "at an OH bonded to two Al, with that group's own hydrogen", "bonds_to_form": ["H140–C156", "Al154–O121"], "bonds_to_break": ["O121–H140", "Al154–C156"]}, "outcome": "One saddle was found on the path.", "values": [{"quantity": "barrier", "definition": "The energy of the saddle less that of the surface before the step.", "eV": {"r²SCAN+rVV10": 0.72, "HSE06-D3(BJ)": 0.79, "rev-vdW-DF2": 0.69, "RPBE": 0.73, "ωB97M-V": 0.87}, "agreement": "The slab's 4 methods with dispersion span 0.18 eV, or 25% of r²SCAN+rVV10's value.", "zero_point_term_to_add_eV": {"r²SCAN+rVV10": -0.12}}, {"quantity": "reverse barrier", "definition": "The energy of the saddle less that of the path's end.", "eV": {"r²SCAN+rVV10": 2.01, "HSE06-D3(BJ)": 2.06, "rev-vdW-DF2": 2.01, "RPBE": 2.3, "ωB97M-V": 2.17}, "agreement": "The slab's 4 methods with dispersion span 0.16 eV, or 8% of r²SCAN+rVV10's value.", "zero_point_term_to_add_eV": {"r²SCAN+rVV10": -0.12}}, {"quantity": "reaction energy", "definition": "The energy of the products apart less that of the surface before the step. It's negative where the step releases energy. The surface after was relaxed from this path's end, and may not be in its lowest form.", "eV": {"r²SCAN+rVV10": -1.01, "HSE06-D3(BJ)": -0.96, "rev-vdW-DF2": -1.07, "RPBE": -1.76, "ωB97M-V": -1.0}, "agreement": "The slab's 4 methods with dispersion agree on the sign, and span 0.11 eV, or 11% of r²SCAN+rVV10's value. RPBE, without dispersion, has the same sign as r²SCAN+rVV10.", "zero_point_term_to_add_eV": {"r²SCAN+rVV10": -0.03}}, {"quantity": "reaction energy to the lowest product found", "definition": "The same equation's energy, to the lowest product of a separate search over sites and conformers, which a learned potential proposed and DFT relaxed. No path to that product was calculated. This case's series take this value. Its route or site, before it relaxed: with the Al set on three O of the face's, in a search over the places beside its anchor. In it O128 is bonded to H150, Al109 and Al100; O133 is bonded to Al154, Al107 and Al105; Al154 is bonded to O114, O133, O122 and C163.", "eV": {"r²SCAN+rVV10": -1.68, "HSE06-D3(BJ)": -1.6, "rev-vdW-DF2": -1.63, "RPBE": -2.13, "ωB97M-V": -1.66}, "agreement": "The slab's 4 methods with dispersion agree on the sign, and span 0.08 eV, or 5% of r²SCAN+rVV10's value. RPBE, without dispersion, has the same sign as r²SCAN+rVV10."}, {"quantity": "reaction energy before anything leaves", "definition": "The energy of the path's end less that of the surface before the step.", "eV": {"r²SCAN+rVV10": -1.29, "HSE06-D3(BJ)": -1.27, "rev-vdW-DF2": -1.31, "RPBE": -1.57, "ωB97M-V": -1.3}, "agreement": "The slab's 4 methods with dispersion agree on the sign, and span 0.04 eV, or 3% of r²SCAN+rVV10's value. RPBE, without dispersion, has the same sign as r²SCAN+rVV10.", "zero_point_term_to_add_eV": {"r²SCAN+rVV10": 0.0}}, {"quantity": "desorption energy of what leaves", "definition": "The energy of the products apart less that of the path's end. It includes the surface's relaxation afterwards, and no barrier to it was searched for.", "eV": {"r²SCAN+rVV10": 0.28, "HSE06-D3(BJ)": 0.31, "rev-vdW-DF2": 0.24, "RPBE": -0.19, "ωB97M-V": 0.3}, "agreement": "The slab's 4 methods with dispersion agree on the sign, and span 0.07 eV, or 25% of r²SCAN+rVV10's value. RPBE, without dispersion, has the opposite sign to r²SCAN+rVV10.", "zero_point_term_to_add_eV": {"r²SCAN+rVV10": -0.03}}], "rate_constants": {"about": "log₁₀ of rates in s⁻¹ over one saddle at one site, by harmonic transition-state theory. Each takes its method's energies, and r²SCAN+rVV10's quantum vibrations of the atoms that the zero-point terms cover, with those under 50 cm⁻¹ raised to that. The spread is that of the methods with dispersion. It isn't the whole error, since tunnelling, other paths, anharmonic motion and the other atoms' entropy are left out. None is given where a barrier is too low for the theory, or from a molecule that the method binds by under 3kT. They haven't been checked against measurements, and aren't rates of growth or etching.", "tables": [{"of": "From the surface before the step over the saddle.", "rates": [{"celsius": 100, "log10_per_second": {"r²SCAN+rVV10": 4.8, "HSE06-D3(BJ)": 3.9, "rev-vdW-DF2": 5.2, "RPBE": 4.7, "ωB97M-V": 2.8}, "spread_in_decades": 2.4}, {"celsius": 200, "log10_per_second": {"r²SCAN+rVV10": 6.6, "HSE06-D3(BJ)": 5.9, "rev-vdW-DF2": 6.9, "RPBE": 6.5, "ωB97M-V": 5.0}, "spread_in_decades": 1.9}, {"celsius": 300, "log10_per_second": {"r²SCAN+rVV10": 7.8, "HSE06-D3(BJ)": 7.1, "rev-vdW-DF2": 8.0, "RPBE": 7.7, "ωB97M-V": 6.5}, "spread_in_decades": 1.5}, {"celsius": 400, "log10_per_second": {"r²SCAN+rVV10": 8.6, "HSE06-D3(BJ)": 8.1, "rev-vdW-DF2": 8.8, "RPBE": 8.5, "ωB97M-V": 7.5}, "spread_in_decades": 1.3}]}, {"of": "Backwards from the path's end over the saddle. The molecule can desorb instead, so this doesn't rank gases by how readily they react.", "rates": [{"celsius": 100, "log10_per_second": {"r²SCAN+rVV10": -13.8, "HSE06-D3(BJ)": -14.5, "rev-vdW-DF2": -13.8, "RPBE": null, "ωB97M-V": -16.0}, "spread_in_decades": 2.2}, {"celsius": 200, "log10_per_second": {"r²SCAN+rVV10": -8.5, "HSE06-D3(BJ)": -9.0, "rev-vdW-DF2": -8.4, "RPBE": null, "ωB97M-V": -10.2}, "spread_in_decades": 1.8}, {"celsius": 300, "log10_per_second": {"r²SCAN+rVV10": -5.0, "HSE06-D3(BJ)": -5.4, "rev-vdW-DF2": -4.9, "RPBE": null, "ωB97M-V": -6.4}, "spread_in_decades": 1.5}, {"celsius": 400, "log10_per_second": {"r²SCAN+rVV10": -2.5, "HSE06-D3(BJ)": -2.8, "rev-vdW-DF2": -2.4, "RPBE": null, "ωB97M-V": -3.7}, "spread_in_decades": 1.3}]}]}, "states": {"about": "All of these are r²SCAN+rVV10's, unless a key names another method. An atom's number is its place in the cell, and a bonded neighbour is any atom within about 1.3 times the sum of the covalent radii, which at a saddle can be a mere contact. Energies count from the surface before the step, with any arriving gas far away. An imaginary wavenumber is from DFT's curvature along a direction that the optimiser's model gave, so its size is a lower limit. Stiff vibrations are the harmonic ones above 1300 cm⁻¹, of the atoms around the reacting bonds alone. A slab's gap and edges are those of the whole thin slab at its k-points, surface states and underside included, so they aren't the material's own. Where a molecule has no bound empty level, its LUMO is a state of its box. The dipole is the whole cell's, and is positive where its positive end is on top.", "in_order": [{"state": "the surface before the step", "is": "a minimum", "energy_eV": 0.0, "lengths_Å": {"H140–C156": 1.96, "Al154–O121": 2.83, "O121–H140": 0.97, "Al154–C156": 2.01}, "bonded_neighbours_Å": {"O121": "H140 0.97, Al107 1.82, Al100 1.92", "H140": "O121 0.97", "Al154": "O114 1.78, O128 1.89, C163 2.00, C156 2.01", "C156": "H161 1.10, H160 1.10, C155 1.54, Al154 2.01"}, "bader_charges_e": {"O121": -1.48, "H140": 0.58, "Al154": 2.47, "C156": -0.65}, "gap_eV": {"r²SCAN+rVV10": 4.56, "HSE06-D3(BJ)": 5.11}, "band_edges_from_the_vacuum_eV": {"r²SCAN+rVV10": {"highest_filled": -5.44, "lowest_empty": -0.88}, "HSE06-D3(BJ)": {"highest_filled": -6.03, "lowest_empty": -0.92}}, "dipole_e_Å": 0.39}, {"state": "the path's start", "is": "a minimum", "energy_eV": 0.01, "lengths_Å": {"H140–C156": 1.94, "Al154–O121": 2.84, "O121–H140": 0.97, "Al154–C156": 2.01}}, {"state": "the saddle", "is": "a saddle", "energy_eV": 0.72, "lengths_Å": {"H140–C156": 1.37, "Al154–O121": 2.2, "O121–H140": 1.24, "Al154–C156": 2.22}, "angles_deg": {"O121–H140–C156": 173, "Al154–C156–H140": 55, "H140–O121–Al154": 56, "C156–Al154–O121": 72}, "imaginary_wavenumber_per_cm": 1047, "bonded_neighbours_Å": {"O121": "H140 1.24, Al107 1.81, Al100 1.90, Al154 2.20", "H140": "O121 1.24, C156 1.37, Al154 1.83", "Al154": "O114 1.75, O128 1.85, O121 2.20, H140 1.83, C163 1.99, C156 2.22", "C156": "H160 1.10, H161 1.10, H140 1.37, C155 1.53, Al154 2.22"}, "bader_charges_e": {"O121": -1.57, "H140": 0.41, "Al154": 2.5, "C156": -0.52}, "gap_eV": {"r²SCAN+rVV10": 4.58, "HSE06-D3(BJ)": 5.12}, "dipole_e_Å": 0.51}, {"state": "the path's end", "is": "a minimum", "energy_eV": -1.29, "lengths_Å": {"H140–C156": 1.09, "Al154–O121": 1.75, "O121–H140": 3.24, "Al154–C156": 4.41}, "bonded_neighbours_Å": {"O121": "Al154 1.75, Al107 1.80, Al100 1.97", "H140": "C156 1.09", "Al154": "O114 1.75, O121 1.75, O128 1.87, C163 1.95", "C156": "H160 1.09, H140 1.09, H161 1.09, C155 1.52"}, "bader_charges_e": {"O121": -1.71, "H140": 0.0, "Al154": 2.5, "C156": 0.05}, "gap_eV": {"r²SCAN+rVV10": 5.11, "HSE06-D3(BJ)": 5.81}, "dipole_e_Å": 0.56}, {"state": "the surface after the step", "is": "a minimum", "lengths_Å": {"Al154–O121": 1.75}, "stiff_vibrations_per_cm": [1442, 2999, 3036, 3473], "bonded_neighbours_Å": {"O121": "Al154 1.75, Al107 1.80, Al100 1.97", "Al154": "O114 1.75, O121 1.75, O128 1.87, C163 1.95"}, "bader_charges_e": {"O121": -1.71, "Al154": 2.5}, "gap_eV": {"r²SCAN+rVV10": 5.07, "HSE06-D3(BJ)": 5.76}, "band_edges_from_the_vacuum_eV": {"r²SCAN+rVV10": {"highest_filled": -5.84, "lowest_empty": -0.77}, "HSE06-D3(BJ)": {"highest_filled": -6.6, "lowest_empty": -0.83}}, "dipole_e_Å": 0.56}, {"state": "the leaving gas", "is": "a molecule of C₂H₆", "lengths_Å": {"H140–C156": 1.09}, "bonded_neighbours_Å": {"H140": "C156 1.09", "C156": "H160 1.09, H161 1.09, H140 1.09, C155 1.52"}, "bader_charges_e": {"H140": -0.02, "C156": 0.06}, "homo_lumo_gap_eV": {"r²SCAN+rVV10": 8.36, "HSE06-D3(BJ)": 8.75}}]}, "structures": {"about": "Positions in Å of the reacting groups and the atoms that hold them, with the vacuum along +z. The slab is periodic in its plane, so two bonded atoms may be printed a cell apart. The minima and saddles are r²SCAN+rVV10's.", "the path's start": "Al100 1.73 5.23 11.31; Al107 -0.93 4.67 11.71; O114 1.67 6.54 12.67; O121 0.64 4.19 12.48; O128 3.37 4.63 12.85; H140 0.77 4.31 13.43; Al154 2.43 5.73 14.06; C155 0.07 5.36 15.80; C156 1.30 4.60 15.28; H157 -0.68 5.49 15.01; H158 -0.42 4.86 16.65; H159 0.34 6.36 16.14; H160 1.99 4.44 16.11; H161 1.00 3.57 15.00; C163 3.51 6.81 15.34", "the saddle": "Al100 1.72 5.23 11.25; Al107 -0.87 4.67 11.75; O114 1.61 6.58 12.59; O121 0.71 4.29 12.55; O128 3.30 4.61 12.82; H140 0.85 4.06 13.75; Al154 2.03 5.45 13.87; C155 -0.19 4.70 15.81; C156 0.96 3.96 15.12; H157 -1.06 4.76 15.16; H158 -0.50 4.22 16.74; H159 0.08 5.73 16.06; H160 1.85 3.91 15.75; H161 0.68 2.91 14.97; C163 2.90 6.38 15.40", "the path's end": "Al100 1.72 5.22 11.20; Al107 -0.87 4.67 11.76; O114 1.62 6.57 12.62; O121 0.69 4.28 12.59; O128 3.24 4.60 12.79; H140 0.97 2.04 14.91; Al154 1.71 5.19 13.68; C155 -0.78 1.18 15.85; C156 0.72 1.44 15.78; H157 -1.12 0.66 14.95; H158 -1.05 0.58 16.72; H159 -1.33 2.12 15.91; H160 1.07 1.97 16.67; H161 1.28 0.50 15.73; C163 1.87 5.08 15.63"}, "run_times": ["search for the lowest product with the learned potential PET-MAD and D3(BJ), 2 runs (168 to 176 atoms): 386 to 635 s each on 16 vCPUs (AMD EPYC, Intel Xeon).", "first guesses at the step's saddles with the learned potential PET-MAD and D3(BJ), 2 runs (168 to 176 atoms): 624 to 716 s each on 16 vCPUs (AMD EPYC, Intel Xeon).", "relaxations with a learned potential, and not DFT, 2 runs (160 to 168 atoms): 11 to 51 s each on one shared H100.", "checks of the proposed structures with the learned potential PET-MAD and D3(BJ), 3 runs (168 to 176 atoms): 42 to 148 s each on 8 vCPUs (AMD EPYC, Intel Xeon).", "r²SCAN+rVV10 relaxation in our DFT code, with the learned potential PET-MAD choosing the steps, 14 runs (154 to 168 atoms): 35 to 109 s each on 16 vCPUs (AMD EPYC, Intel Xeon).", "r²SCAN+rVV10 single point in our DFT code, with a search for lower electronic states, 18 runs (154 to 168 atoms): 39 to 234 s each on 16 vCPUs (AMD EPYC, Intel Xeon).", "r²SCAN+rVV10 relaxation of a molecule in our DFT code, with the learned potential PET-MAD choosing the steps, 3 runs (8 to 22 atoms): 22 to 64 s each on 8 vCPUs (AMD EPYC, Intel Xeon).", "r²SCAN+rVV10 single point of a molecule in our DFT code, with a search for lower electronic states, 3 runs (8 to 22 atoms): 26 to 40 s each on 8 vCPUs (AMD EPYC, Intel Xeon).", "relaxations with the learned potential PET-MAD and D3(BJ), 2 runs (160 to 168 atoms): 163 to 356 s each on 16 vCPUs (Intel Xeon).", "search for the step's paths with the learned potential PET-MAD and D3(BJ) (168 atoms): 4,585 s on 16 vCPUs (Intel Xeon).", "searches for saddles and their ends with a learned potential, and not DFT, 3 runs (168 atoms): 39 to 211 s each on one shared H100.", "turning groups about their bonds, with no energies: 3 s on 4 vCPUs (Intel Xeon).", "r²SCAN+rVV10 search for saddles and their ends in our DFT code, with the learned potential PET-MAD choosing the steps (168 atoms): 1,828 s on 16 vCPUs (Intel Xeon).", "rev-vdW-DF2 single point in our DFT code, with a search for lower electronic states, 2 runs (160 to 168 atoms): 61 to 100 s each on 16 vCPUs (Intel Xeon).", "RPBE single point in our DFT code, with a search for lower electronic states, 2 runs (160 to 168 atoms): 38 to 75 s each on 16 vCPUs (AMD EPYC, Intel Xeon).", "HSE06-D3(BJ) single point in our DFT code, with a search for lower electronic states (160 atoms): 19 s on one H100.", "ωB97M-V single point in our DFT code, with a search for lower electronic states (160 atoms): 25 s on one H100.", "rev-vdW-DF2 single point of a molecule in our DFT code, with a search for lower electronic states (8 atoms): 18 s on 8 vCPUs (AMD EPYC).", "RPBE single point of a molecule in our DFT code, with a search for lower electronic states (8 atoms): 13 s on 8 vCPUs (AMD EPYC).", "HSE06-D3(BJ) single point of a molecule in our DFT code, with a search for lower electronic states (8 atoms): 20 s on 8 vCPUs (AMD EPYC).", "ωB97M-V single point of a molecule in our DFT code, with a search for lower electronic states (8 atoms): 39 s on 8 vCPUs (AMD EPYC).", "HSE06-D3(BJ) single point in our DFT code, with a search for lower electronic states (168 atoms): 19 s on one H200.", "ωB97M-V single point in our DFT code, with a search for lower electronic states (168 atoms): 27 s on one H200.", "rev-vdW-DF2 single points on 3 structures in our DFT code, with a search for lower electronic states (168 atoms): 179 s on 16 vCPUs (Intel Xeon).", "RPBE single points on 3 structures in our DFT code, with a search for lower electronic states (168 atoms): 112 s on 16 vCPUs (Intel Xeon).", "HSE06-D3(BJ) single points on 3 structures in our DFT code, with a search for lower electronic states (168 atoms): 37 s on one H200.", "ωB97M-V single points on 3 structures in our DFT code, with a search for lower electronic states (168 atoms): 73 s on one H200.", "r²SCAN+rVV10 force constants by finite differences in our DFT code, 4 runs (160 to 168 atoms): 530 to 1,059 s each on 16 vCPUs (AMD EPYC).", "r²SCAN+rVV10 force constants by finite differences in our DFT code (8 atoms): 159 s on 8 vCPUs (AMD EPYC)."]}